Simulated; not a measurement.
{"formula": "Pd2Pt8Cu", "space_group": "C2/m", "property": "plasma frequency and Fermi velocity", "method": {"name": "r²SCAN", "program": "The DFT code and BoltzTraP2 26.3.1", "known_error": "In our tests on 28 metals, its plasma frequencies missed the measured ones by 13% in the median and were mostly too high, most of all in the magnets Fe and FeSn, at 1.7 and 2.6 times the measured."}, "notes": ["BoltzTraP2 interpolated the bands from 13804 irreducible k-points. The sums over the Fermi surface are at 300 K, without spin–orbit coupling. The plasma frequency is Drude's, unscreened. All electrons are taken to have one mean free path λ, which isn't calculated. Correlations that make electrons heavier are left out."], "values": {"plasma_frequency_eV": 4.59, "rms_fermi_velocity_1e5_m_per_s": 3.23, "resistivity_times_mean_free_path_1e-16_ohm_m2": 8.91, "lowest_plasma_frequency_eV": 3.48, "highest_plasma_frequency_eV": 5.31, "resistivity_times_mean_free_path_along_best_axis_1e-16_ohm_m2": 7.48, "resistivity_times_mean_free_path_along_worst_axis_1e-16_ohm_m2": 13.3}, "structure": {"cell": {"a": 13.347, "b": 5.495, "c": 4.706, "beta": 90.11}, "sites": [["Pd", "4i", 0.1622, 0, 0.8292], ["Pt", "4g", 0, 0.2529, 0], ["Pt", "4i", 0.3397, 0, 0.1763], ["Pt", "8j", 0.1632, 0.2523, 0.3319], ["Cu", "2c", 0, 0, 0.5]], "relaxed_in": "r²SCAN", "starting_structure": "a calculated one from the Alexandria database"}, "ground_state": {"method": "r²SCAN", "program": "dft", "energy_above_hull_meV_per_atom": 83, "magnetic_order": "none"}, "notes_on_the_results": {"notes": ["The plasma frequency is 5.31 eV along b, 4.77 at 33° from [101] and 3.48 at 19° from [10−1], with a root mean square of 4.59. On their own k-mesh, these sums have 1.21 states per eV and atom at the Fermi level.", "The resistivity times λ is 7.48 × 10⁻¹⁶ Ω m² along b, 7.82 at 26° from the normal to the ab plane and 13.3 at 7° from [10−1], with a harmonic mean of 8.91."]}, "run_times": {"this_property": ["r²SCAN single point with band energies, 37 runs (11 atoms, 240 k-points): from 13 s (bands at 128 k-points) to 63 s (bands at 835 k-points) on 16 vCPUs (Intel Xeon), summing to 25 min.", "BoltzTraP2, band interpolation and Boltzmann transport, 4 runs (11 atoms, 12 bands): from 3 s (128 irreducible k-points) to 27 s (2,414 irreducible k-points) on 4 vCPUs (AMD EPYC), summing to 40 s.", "BoltzTraP2, band interpolation and Boltzmann transport, 2 runs (11 atoms, 12 bands): 1.8 min (6,679 irreducible k-points) and 9.9 min (13,804 irreducible k-points) on 32 vCPUs.", "Together these used 13 vCPU-hours."]}}